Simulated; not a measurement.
{"formula": "K2InAs2", "space_group": "C2/m", "property": "relaxed structure and formation energy", "method": {"name": "r²SCAN+rVV10", "program": "dft"}, "notes": ["A learned potential took the relaxation's first steps, and DFT finished it. No distortion of lower symmetry was looked for, except any that an order of spins or orbitals brings, so the crystal may be unstable against one.", "The hull is built from a list of measured and predicted phases of these elements, in the same method. Most of those were relaxed by a learned potential and then loosely by DFT, which in a few left the potential's cell as it was.", "A label such as K1 counts that element's sites, in the structure's order.", "The formation energy is relative to bcc K, fcc In and grey As.", "Our list of phases has no other structure of this formula, so none was compared."], "caution": "Some of these results are doubtful; see the notes after them.", "values": {"formation_energy_eV_per_atom": -0.534, "energy_above_hull_meV_per_atom": 58, "cohesive_energy_eV_per_atom": 2.66, "band_gap_eV": 0.0, "states_at_fermi_level_per_eV_per_atom": 0.17, "unenhanced_sommerfeld_coefficient_mJ_per_K2_per_mol_of_atoms": 0.41, "density_g_per_cm3": 3.85, "volume_Å3_per_atom": 29.54, "magnetic_order": "none", "dimensions_of_bonding": 3, "is_polar": false, "nearest_neighbours_Å": {"As–As": 2.54, "In–As": 2.71, "K–As": 3.16}, "neighbours": {"K1": "6 As (2 at 3.37, 2 at 3.50 and 2 at 3.54 Å) and 1 K at 3.49 Å [KAs₆ trigonal prism]", "K2": "5 As (2 at 3.16, 1 at 3.18 and 2 at 3.41 Å)", "In": "4 As (2 at 2.71 and 2 at 2.78 Å) [InAs₄, with angles of 97, 111 and 118°]", "As1": "3 In (1 at 2.71 and 2 at 2.78 Å) and 5 K (1 at 3.18, 2 at 3.50 and 2 at 3.54 Å)", "As2": "1 As at 2.54 Å, 1 In at 2.71 Å (As–As–In 114°) and 6 K (2 at 3.16, 2 at 3.37 and 2 at 3.41 Å)"}, "shortest_distances_of_other_pairs_Å": {"K–In": 3.57, "In–In": 3.63}, "lowest_mixture_of_other_formulas": [{"formula": "K3In2As3", "space_group": "Cmce", "share_of_atoms": 0.8, "formation_energy_eV_per_atom": -0.592, "structure_is_from": "the Materials Project"}, {"formula": "KAs", "space_group": "P2_12_12_1", "share_of_atoms": 0.2, "formation_energy_eV_per_atom": -0.592, "structure_is_from": "the Materials Project"}], "energy_above_that_mixture_meV_per_atom": 58}, "structure": {"cell": {"a": 13.557, "b": 4.594, "c": 10.927, "beta": 119.76}, "sites": [["K", "4i", 0.0159, 0, 0.1686], ["K", "4i", 0.1673, 0, 0.5855], ["In", "4i", 0.303, 0, 0.1478], ["As", "4i", 0.3299, 0, 0.9181], ["As", "4i", 0.4933, 0, 0.612]], "relaxed_in": "r²SCAN+rVV10", "before_relaxation": {"source": "a calculated one from the Alexandria database", "space_group": "C2/m", "cell": {"a": 14.152, "b": 4.66, "c": 11.15, "beta": 120.72}, "sites": [["K", "4i", 0.0159, 0, 0.171], ["K", "4i", 0.1632, 0, 0.587], ["In", "4i", 0.2986, 0, 0.1432], ["As", "4i", 0.3312, 0, 0.9194], ["As", "4i", 0.4967, 0, 0.6121]]}}, "notes_on_the_results": {"notes": ["The states at the Fermi level are averaged over about 0.1 eV. Its bands overlap so little that this average may be what gives it most of them, so they and the Sommerfeld coefficient are only rough.", "Through its 4 As, In shares edges with 2 In, and corners with 2 In (In–As–In 111°). That count leaves out K.", "No moments survive from a start with parallel spins.", "It has no gap, as the valence and conduction bands overlap, by at least 0.05 eV.", "Its bands, in r²SCAN+rVV10, touch or overlap only slightly, and that functional can close a real gap."], "on_the_method": {"known_error": "On compounds with a large volume per atom in our tests, it missed measured formation enthalpies by 0.06 eV per atom and volumes by 1.7% on average. Its competing phases and elements may have used any of our builds. Put on one zero, their energies agreed within 0.13 meV per atom in nine of ten, but about one magnetic run in fifty ended in another state."}}, "run_times": {"relaxation_and_ground_state": ["The learned potential PET-MAD, first guess at the structure, which DFT may not use (10 atoms): 10 s on 4 vCPUs (AMD EPYC).", "r²SCAN+rVV10 single point, 2 runs (10 atoms): 19 s (108 k-points, light settings) and 27 s (30 k-points, spin-polarised) on 4 vCPUs (Intel Xeon).", "r²SCAN+rVV10 single point, 2 runs (10 atoms): 9 s (108 k-points, spin-polarised, light settings) and 11 s (300 k-points) on 16 vCPUs (Intel Xeon).", "r²SCAN+rVV10 relaxation (10 atoms, 120 k-points, 6 steps): 13 s on 16 vCPUs (Intel Xeon).", "r²SCAN+rVV10 single point with band energies, 3 runs (10 atoms, 160 k-points): from 13 s (bands at 15 k-points) to 19 s (bands at 241 k-points) on 16 vCPUs (Intel Xeon), summing to 46 s.", "Together these used 25 vCPU-minutes."]}}